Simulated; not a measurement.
{"formula": "CaPb2SnCl8", "space_group": "P2/m", "property": "Mössbauer parameters", "of": {"nucleus": "119Sn"}, "method": {"name": "r²SCAN+rVV10", "program": "dft", "known_error": "In our tests its isomer shifts missed 27 measured ones by 0.12 mm/s on average, and its splittings were typically a quarter off, and too large for tin(II)."}, "notes": ["The parameters are for atoms at rest. Velocities are for the γ ray of 23.87 keV. The splitting has the sign of eQVzz, for the excited level's tabulated quadrupole moment Q of −132 mb (Stone, IAEA, INDC(NDS)-0833, 2021).", "The isomer shift is against CaSnO₃ or SnO₂, from the density at the nucleus by a straight line that is fitted to the measured shifts of 27 sites. How well it ranks similar crystals hasn't been tested.", "Spin–orbit coupling is left out, which can move the gradients at and beside Pb and Sn. In our tests it moved some heavy elements' by next to nothing, and Bi's in Bi₂Se₃ by over half.", "The remaining notes are on the crystal's structure and ground state.", "Without spin–orbit coupling, the gap in r²SCAN+rVV10 of a halide of Tl or Pb is typically about 10% too narrow.", "With spin–orbit coupling a gap in r²SCAN+rVV10 is usually too narrow, so it needn't be nearer the real one than the gap without."], "structure": {"cell": {"a": 6.422, "b": 8.576, "c": 6.568, "beta": 90.06}, "sites": [["Ca", "1a", 0, 0, 0], ["Pb", "2l", 0.5, 0.2466, 0.5], ["Sn", "1b", 0, 0.5, 0], ["Cl", "2m", 0.2405, 0, 0.6568], ["Cl", "2n", 0.2469, 0.5, 0.6468], ["Cl", "4o", 0.2397, 0.2421, 0.1411]], "relaxed_in": "r²SCAN+rVV10", "starting_structure": "a calculated one from the Alexandria database"}, "values": {"sites": {"Sn": {"isomer_shift_mm_per_s": 4.36, "quadrupole_splitting_mm_per_s": -0.27, "Vzz_1e21_V_per_m2": 3.23, "asymmetry": 0.31, "Vzz_axis": "at 83° to its shortest bond (to Cl)"}}}, "ground_state": {"method": "r²SCAN+rVV10", "program": "dft", "energy_above_hull_meV_per_atom": 61, "magnetic_order": "none"}, "notes_on_the_results": {"notes": ["By Löwdin's projections, Sn's valence shell holds 1.95 s and 1.28 p electrons, of which the p orbital along the axis of Vzz holds 0.40 electrons, and the two across it 0.44 each on average. These counts move charge from anions to cations, so they compare only between sites with like neighbours, and to about 0.03 electron. In our tests an imbalance of under 0.2 electron followed the gradient poorly. In a few test crystals an s electron was worth about +3.6 mm/s of shift, and a p electron −0.4."]}, "run_times": {"this_property": ["r²SCAN+rVV10 single point with electric field gradients (12 atoms, 96 k-points): 9 s on 16 vCPUs (Intel Xeon).", "r²SCAN+rVV10 single point (12 atoms, 96 k-points): 7 s on 16 vCPUs (AMD EPYC).", "Together these used 4.3 vCPU-minutes."]}}